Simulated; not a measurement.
{"formula": "Ba2AgAu3Ge4", "space_group": "P-4m2", "property": "Mössbauer parameters", "of": {"nucleus": "197Au"}, "method": {"name": "r²SCAN", "program": "dft", "known_error": "Those of linear gold(I) were 11 to 38% too small, and those of square-planar gold(III) up to 1.9 mm/s off, most of all where the measured one is near zero."}, "notes": ["Spin–orbit coupling is left out, which can move the gradients at and beside Au. In our tests it moved some heavy elements' by next to nothing, and Bi's in Bi₂Se₃ by over half.", "The line was fitted to shifts from −1.47 to +2.45 mm/s, so one outside that range may be further off."], "caution": "Some of these results are doubtful; see the notes after them.", "structure": {"cell": {"a": 4.611, "c": 10.718}, "sites": [["Ba", "2g", 0, 0.5, 0.2495], ["Ag", "1a", 0, 0, 0], ["Au", "1b", 0.5, 0.5, 0], ["Au", "2g", 0, 0.5, 0.6233], ["Ge", "1c", 0.5, 0.5, 0.5], ["Ge", "1d", 0, 0, 0.5], ["Ge", "2g", 0, 0.5, 0.8707]], "relaxed_in": "r²SCAN", "starting_structure": "a calculated one from the Alexandria database"}, "values": {"sites": {"Au1": {"isomer_shift_mm_per_s": null, "quadrupole_splitting_mm_per_s": -0.04}, "Au2": {"isomer_shift_mm_per_s": null, "quadrupole_splitting_mm_per_s": -0.16}}}, "ground_state": {"method": "r²SCAN", "program": "dft", "energy_above_hull_meV_per_atom": 21, "magnetic_order": "none"}, "notes_on_the_results": {"notes": ["The parameters are for atoms at rest. Velocities are for the γ ray of 77.3 keV. The splitting has the sign of eQVzz, for the ground level's tabulated quadrupole moment Q of +547 mb (Stone, IAEA, INDC(NDS)-0833, 2021). A site's number counts its element's sites in the structure's order.", "At Au1 the isomer shift comes out as +2.68 mm/s.", "At Au1, a coarser mesh of k-points changes the quadrupole splitting by 0.03 mm/s.", "So its gradient, in 10²¹ V/m², isn't given as a value: Vzz = −0.42 along c and η = 0.", "At Au2 the isomer shift comes out as +3.67 mm/s.", "At Au2, a coarser mesh of k-points changes the quadrupole splitting by 0.05 mm/s.", "So its gradient, in 10²¹ V/m², isn't given as a value: Vzz = −1.42 along c (towards a neighbouring Ge) and η = 0.49.", "By Löwdin's projections in the DFT code, Au1's d orbitals hold 9.60 electrons, and dxy + dx²−y² − (dxz + dyz)/2 − dz² is +0.01, with z along the axis of Vzz; Au2's d orbitals hold 9.54 electrons, and dxy + dx²−y² − (dxz + dyz)/2 − dz² is −0.02, with z along the axis of Vzz. These counts move charge from anions to cations, so they compare only between sites with like neighbours, and to about 0.03 electron. A positive imbalance makes Vzz more positive, but uneven p orbitals, which aren't counted, often outweigh it.", "The isomer shift is against a source in Pt, from the density at the nucleus by a straight line that is fitted to the measured shifts of 12 sites. It misses those by nearly a fifth of their range, so the shift isn't given as a value."]}, "run_times": {"this_property": ["r²SCAN single point with electric field gradients (10 atoms, 1,690 k-points): 1.9 min on 4 vCPUs (Intel Xeon).", "r²SCAN single point with electric field gradients on a coarser k-mesh as a check (10 atoms, 784 k-points): 2.0 min on 4 vCPUs (Intel Xeon).", "r²SCAN single point (10 atoms, 384 k-points): 46 s on 4 vCPUs (AMD EPYC).", "Together these used 19 vCPU-minutes."]}}